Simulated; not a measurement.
{"material": "amorphous Be₀.₆Ga₀.₄O₁.₂ on 4H-SiC", "family": "amorphous insulators on GaN and silicon carbide", "design": {"channel": "4H-SiC", "host": "Be", "guest": "Ga", "share": 0.4, "nitrogen": 0}, "what": "one cell of amorphous Be₀.₆Ga₀.₄O₁.₂", "formula": "Be36Ga24O72", "method": "Quenched from the melt with the learned potential PET-MAD, which also gave the vibrations, and relaxed with its cell in r²SCAN (our DFT code). The gap with vibrations is from one snapshot, so its difference from the gap at rest is noisy. A gap is at Γ. It passes over one filled level for every 20 anions, and up to as many empty ones that are spread over fewer than ten atoms. The optical permittivity is from r²SCAN in VASP.", "check_against_measurements": {"summary": "Barriers for holes were compared with 18 photoemission values from three groups, mostly of simple oxides on GaN. A change of insulator within one group's values was 0.63 eV off, against 1.03 eV for predicting no change, but among the metal oxides alone it was hardly better than predicting no change. Barriers for electrons failed the same check (1.6 eV off, no better than no change), and oxynitrides, the interface's own dipole and the other properties are unchecked.", "properties": {"barrier for holes": {"bar": "missed, with an error in a change of 0.63 eV, where 0.5 was allowed and predicting no change gives 1.03", "least_change_taken_as_resolved": "0.65 eV"}}, "failed": {"barrier for electrons": "an error in a change of 1.63 eV, against a bar of 0.50 and 1.60 for predicting no change"}}, "known_limit": "Against 12 measured cases on GaN and SiC, ten of this method's conduction edges were within about 0.8 eV, as often high as low. MgO's was about 3 eV too low, and that of an oxide of Al and Ti 1.5 eV too high. So a change in the barrier for electrons between insulators was no better than predicting none.", "caveats": ["By our own rule, a cell is partly crystallised if its cations' strongest Bragg peak is over half a perfect crystal's. Glassy ones have 0.15 to 0.4 of it, and some lie between.", "The hybrid's gaps of these glasses can miss those of real films by about 2 eV either way. Silica's is 9.9 eV against a measured 8.9 (Afanas'ev and Stesmans, 2000), and MgO's barriers on GaN are 2.3 eV for holes and 0.1 for electrons, against a measured 1.2 and 2.8 (Supardan and colleagues, 2019)."], "quench_ps": 15.0, "partly_crystallised": false, "density_g_cm3": 3.458, "optical_permittivity_zz": 2.823, "gap_ev": {"r2scan": 3.833, "hse06": 5.016, "dielectric_dependent_pbe0": 6.821, "dielectric_dependent_pbe0_with_vibrations": 6.441}, "cations": {"Be": {"anions_around": 3.361, "median_bond_angstrom": 1.575}, "Ga": {"anions_around": 4.25, "median_bond_angstrom": 1.871}}, "largest_force_left_ev_angstrom": 0.025, "structure_from_learned_potential": {"lattice_angstrom": [[11.475, 0.0, 0.0], [0.0, 11.475, 0.0], [0.0, 0.0, 11.475]], "sites_fractional": [["Be", 0.2776, 0.0426, 0.305], ["O", 0.9025, 0.3067, 0.2513], ["Be", 0.4773, 0.9755, 0.7586], ["O", 0.8503, 0.5121, 0.3098], ["O", 0.3747, 0.6328, 0.6284], ["O", 0.9783, 0.7718, 0.6919], ["Be", 0.2359, 0.6419, 0.592], ["O", 0.4125, 0.8741, 0.83], ["O", 0.5704, 0.639, 0.049], ["Be", 0.3013, 0.4038, 0.5133], ["Ga", 0.3958, 0.5117, 0.7301], ["O", 0.8868, 0.3415, 0.7334], ["Be", 0.2537, 0.1485, 0.9314], ["Be", 0.715, 0.1678, 0.3947], ["Ga", 0.5095, 0.1204, 0.9695], ["Be", 0.8924, 0.6713, 0.6369], ["Be", 0.0417, 0.1065, 0.3367], ["O", 0.1847, 0.7519, 0.516], ["O", 0.5824, 0.0443, 0.088], ["Ga", 0.0884, 0.8508, 0.6063], ["O", 0.1844, 0.6745, 0.7332], ["Be", 0.4362, 0.3875, 0.3224], ["Be", 0.6771, 0.7151, 0.0718], ["Be", 0.3093, 0.4158, 0.1417], ["Be", 0.0871, 0.4903, 0.1331], ["O", 0.6908, 0.3154, 0.8551], ["O", 0.9067, 0.7453, 0.2924], ["Be", 0.6465, 0.7744, 0.6976], ["O", 0.2794, 0.9503, 0.4059], ["O", 0.5484, 0.9117, 0.2559], ["O", 0.4298, 0.3801, 0.4549], ["Be", 0.8011, 0.3864, 0.8258], ["O", 0.4275, 0.7492, 0.4271], ["O", 0.5389, 0.4617, 0.271], ["Ga", 0.2794, 0.8471, 0.1225], ["O", 0.585, 0.3176, 0.6292], ["O", 0.3653, 0.1419, 0.3514], ["O", 0.7547, 0.6688, 0.6822], ["O", 0.2078, 0.3175, 0.4386], ["Be", 0.358, 0.9314, 0.9501], ["Be", 0.8772, 0.6331, 0.3636], ["Ga", 0.8205, 0.5238, 0.0353], ["Ga", 0.1216, 0.2224, 0.5482], ["O", 0.0022, 0.1682, 0.4494], ["O", 0.2478, 0.7461, 0.2361], ["Ga", 0.2749, 0.7931, 0.3851], ["Be", 0.8679, 0.7653, 0.1658], ["Be", 0.1913, 0.1043, 0.1498], ["O", 0.6573, 0.8423, 0.0497], ["O", 0.7611, 0.2095, 0.0726], ["O", 0.9437, 0.1895, 0.9202], ["O", 0.647, 0.6581, 0.3484], ["O", 0.9436, 0.1137, 0.1112], ["O", 0.2645, 0.9969, 0.175], ["Ga", 0.1191, 0.4538, 0.411], ["Be", 0.4564, 0.702, 0.5499], ["Ga", 0.8879, 0.8757, 0.3874], ["O", 0.6644, 0.9134, 0.6848], ["O", 0.9735, 0.5688, 0.6965], ["O", 0.6466, 0.1382, 0.282], ["O", 0.6547, 0.4951, 0.4875], ["Ga", 0.5542, 0.4893, 0.1125], ["O", 0.435, 0.8591, 0.0526], ["Ga", 0.9355, 0.1901, 0.7652], ["O", 0.3592, 0.0686, 0.9537], ["Ga", 0.9161, 0.0742, 0.5569], ["Be", 0.2486, 0.3279, 0.7454], ["Ga", 0.7157, 0.0227, 0.7963], ["O", 0.2322, 0.8617, 0.9647], ["Ga", 0.3795, 0.0519, 0.4916], ["Ga", 0.2571, 0.0641, 0.7066], ["O", 0.4101, 0.4543, 0.0594], ["O", 0.0362, 0.1237, 0.6635], ["Be", 0.9379, 0.4433, 0.224], ["O", 0.3594, 0.6587, 0.8952], ["O", 0.247, 0.1273, 0.562], ["O", 0.964, 0.9957, 0.3002], ["O", 0.8664, 0.6574, 0.4965], ["O", 0.5527, 0.4861, 0.7773], ["O", 0.1289, 0.3368, 0.6702], ["O", 0.3269, 0.3482, 0.2515], ["O", 0.0709, 0.4792, 0.2657], ["Ga", 0.9993, 0.4247, 0.6537], ["O", 0.2031, 0.477, 0.0762], ["Be", 0.766, 0.9168, 0.0316], ["Be", 0.5628, 0.0349, 0.3167], ["Be", 0.0315, 0.1601, 0.015], ["Be", 0.9301, 0.9939, 0.1735], ["O", 0.4087, 0.0196, 0.6542], ["O", 0.1877, 0.9174, 0.7201], ["O", 0.6952, 0.4293, 0.0683], ["O", 0.2482, 0.1944, 0.8052], ["O", 0.5806, 0.7346, 0.5811], ["Be", 0.6733, 0.3064, 0.0007], ["Be", 0.6574, 0.3673, 0.5263], ["O", 0.7269, 0.852, 0.4312], ["Be", 0.6044, 0.3566, 0.7581], ["O", 0.8681, 0.8912, 0.1179], ["O", 0.7897, 0.0106, 0.9375], ["Be", 0.5552, 0.9147, 0.116], ["O", 0.7747, 0.073, 0.4741], ["O", 0.8187, 0.098, 0.702], ["O", 0.3534, 0.3674, 0.6461], ["Be", 0.4643, 0.3382, 0.5755], ["Ga", 0.705, 0.6491, 0.5154], ["O", 0.9594, 0.4734, 0.0886], ["O", 0.2197, 0.5228, 0.5135], ["Be", 0.8424, 0.125, 0.9946], ["O", 0.9712, 0.9243, 0.5189], ["O", 0.563, 0.0621, 0.8272], ["Ga", 0.8574, 0.3726, 0.3933], ["O", 0.6056, 0.7317, 0.8277], ["O", 0.8005, 0.5158, 0.8736], ["Ga", 0.3032, 0.5241, 0.9607], ["Ga", 0.6694, 0.965, 0.5317], ["Ga", 0.5709, 0.7966, 0.3605], ["Be", 0.8643, 0.2217, 0.1599], ["Ga", 0.261, 0.7918, 0.8167], ["O", 0.5546, 0.253, 0.0443], ["Ga", 0.4912, 0.7459, 0.9423], ["O", 0.5388, 0.0153, 0.4537], ["Be", 0.2693, 0.2441, 0.3293], ["O", 0.7345, 0.2917, 0.447], ["O", 0.1615, 0.1592, 0.0299], ["Be", 0.6342, 0.1601, 0.1405], ["Be", 0.6123, 0.5289, 0.3603], ["O", 0.9807, 0.4096, 0.4919], ["O", 0.1579, 0.1491, 0.2753], ["O", 0.2853, 0.4416, 0.8275], ["Ga", 0.6767, 0.591, 0.8038], ["O", 0.8017, 0.6716, 0.0916], ["Be", 0.0527, 0.6679, 0.73]]}, "structure_after_r2scan": {"lattice_angstrom": [[11.439, -0.158, -0.065], [-0.158, 11.571, -0.066], [-0.065, -0.066, 11.43]], "sites_fractional": [["Be", 0.2786, 0.0407, 0.3058], ["O", 0.9003, 0.312, 0.2524], ["Be", 0.4739, 0.9754, 0.7596], ["O", 0.8507, 0.5158, 0.3081], ["O", 0.3757, 0.6351, 0.6293], ["O", 0.9819, 0.7701, 0.6913], ["Be", 0.2366, 0.6418, 0.5909], ["O", 0.4137, 0.872, 0.8296], ["O", 0.5688, 0.6369, 0.0499], ["Be", 0.3013, 0.4072, 0.5127], ["Ga", 0.3948, 0.5168, 0.7323], ["O", 0.8873, 0.3425, 0.7373], ["Be", 0.2549, 0.1466, 0.9307], ["Be", 0.7181, 0.1661, 0.3968], ["Ga", 0.5091, 0.1183, 0.9691], ["Be", 0.893, 0.6711, 0.6364], ["Be", 0.0428, 0.1051, 0.3386], ["O", 0.1853, 0.7508, 0.516], ["O", 0.5824, 0.0423, 0.0869], ["Ga", 0.0897, 0.8503, 0.6045], ["O", 0.1853, 0.6721, 0.7316], ["Be", 0.4348, 0.3856, 0.3207], ["Be", 0.6764, 0.7148, 0.07], ["Be", 0.3074, 0.4111, 0.1396], ["Be", 0.0881, 0.4914, 0.134], ["O", 0.6873, 0.316, 0.8556], ["O", 0.9057, 0.7486, 0.2908], ["Be", 0.6483, 0.7745, 0.698], ["O", 0.28, 0.9495, 0.4059], ["O", 0.5503, 0.9085, 0.2557], ["O", 0.4291, 0.3854, 0.454], ["Be", 0.7992, 0.3873, 0.8263], ["O", 0.427, 0.749, 0.426], ["O", 0.5398, 0.457, 0.2692], ["Ga", 0.2779, 0.8464, 0.1219], ["O", 0.5824, 0.3186, 0.6284], ["O", 0.3634, 0.1432, 0.3544], ["O", 0.7566, 0.6695, 0.6827], ["O", 0.2069, 0.3176, 0.4389], ["Be", 0.358, 0.9283, 0.9495], ["Be", 0.8775, 0.637, 0.3621], ["Ga", 0.8202, 0.5267, 0.0357], ["Ga", 0.1245, 0.2224, 0.5511], ["O", 0.0051, 0.1657, 0.4515], ["O", 0.2448, 0.7466, 0.2349], ["Ga", 0.2748, 0.7929, 0.3854], ["Be", 0.8682, 0.7687, 0.1636], ["Be", 0.1919, 0.1013, 0.1494], ["O", 0.6541, 0.8404, 0.0466], ["O", 0.7616, 0.2113, 0.0716], ["O", 0.9449, 0.1927, 0.9231], ["O", 0.6439, 0.6552, 0.3494], ["O", 0.9423, 0.1165, 0.114], ["O", 0.2636, 0.9957, 0.1749], ["Ga", 0.1171, 0.4502, 0.4118], ["Be", 0.4568, 0.7024, 0.5487], ["Ga", 0.8866, 0.8767, 0.3874], ["O", 0.668, 0.912, 0.6841], ["O", 0.9719, 0.5683, 0.6942], ["O", 0.6508, 0.1347, 0.2819], ["O", 0.6609, 0.4922, 0.4857], ["Ga", 0.554, 0.4874, 0.1111], ["O", 0.4335, 0.8581, 0.053], ["Ga", 0.9377, 0.1942, 0.767], ["O", 0.3573, 0.0643, 0.95], ["Ga", 0.9189, 0.0731, 0.5593], ["Be", 0.2491, 0.3296, 0.7468], ["Ga", 0.7148, 0.0252, 0.7955], ["O", 0.2316, 0.8573, 0.9632], ["Ga", 0.3809, 0.0539, 0.493], ["Ga", 0.2571, 0.0654, 0.7072], ["O", 0.4089, 0.449, 0.0576], ["O", 0.0383, 0.1243, 0.6684], ["Be", 0.9382, 0.4468, 0.2242], ["O", 0.3617, 0.6564, 0.8943], ["O", 0.2481, 0.1282, 0.563], ["O", 0.9635, 0.9956, 0.3006], ["O", 0.8664, 0.6626, 0.495], ["O", 0.5519, 0.4861, 0.7774], ["O", 0.1275, 0.3376, 0.6725], ["O", 0.3245, 0.3438, 0.2492], ["O", 0.0721, 0.4798, 0.2662], ["Ga", 0.9994, 0.4248, 0.6544], ["O", 0.2028, 0.4751, 0.0765], ["Be", 0.7641, 0.917, 0.0289], ["Be", 0.5679, 0.0301, 0.3176], ["Be", 0.0319, 0.1611, 0.0174], ["Be", 0.9282, 0.9963, 0.1739], ["O", 0.4075, 0.0194, 0.6546], ["O", 0.1898, 0.917, 0.7203], ["O", 0.6953, 0.4297, 0.0689], ["O", 0.2519, 0.1968, 0.8061], ["O", 0.5827, 0.733, 0.5798], ["Be", 0.6724, 0.3063, 0.0022], ["Be", 0.6567, 0.3659, 0.5264], ["O", 0.7249, 0.8542, 0.4286], ["Be", 0.6, 0.3576, 0.7592], ["O", 0.8659, 0.8932, 0.116], ["O", 0.7879, 0.0126, 0.9383], ["Be", 0.5547, 0.9138, 0.1157], ["O", 0.7772, 0.0731, 0.4751], ["O", 0.8192, 0.1004, 0.7031], ["O", 0.352, 0.3713, 0.6452], ["Be", 0.4619, 0.3423, 0.5749], ["Ga", 0.705, 0.6484, 0.5155], ["O", 0.9591, 0.478, 0.0891], ["O", 0.2203, 0.5232, 0.513], ["Be", 0.8417, 0.1274, 0.995], ["O", 0.9713, 0.9242, 0.5208], ["O", 0.5628, 0.0614, 0.8268], ["Ga", 0.851, 0.3791, 0.3927], ["O", 0.6072, 0.7303, 0.827], ["O", 0.8, 0.5165, 0.873], ["Ga", 0.3041, 0.5238, 0.9623], ["Ga", 0.67, 0.9651, 0.5318], ["Ga", 0.5715, 0.793, 0.3586], ["Be", 0.864, 0.2243, 0.1614], ["Ga", 0.2618, 0.7906, 0.8143], ["O", 0.5544, 0.2503, 0.0474], ["Ga", 0.4943, 0.7466, 0.9428], ["O", 0.54, 0.0175, 0.4544], ["Be", 0.2672, 0.2421, 0.3298], ["O", 0.7331, 0.2903, 0.4487], ["O", 0.1626, 0.1546, 0.0294], ["Be", 0.6353, 0.1581, 0.1416], ["Be", 0.6125, 0.5257, 0.3601], ["O", 0.9781, 0.4095, 0.4921], ["O", 0.1576, 0.1467, 0.2745], ["O", 0.2846, 0.4426, 0.8277], ["Ga", 0.6778, 0.5918, 0.8032], ["O", 0.8016, 0.6749, 0.0879], ["Be", 0.0535, 0.6672, 0.7281]]}, "run_times": ["r²SCAN and HSE06 on the channel's crystal in our DFT code (8 atoms): 8 s on 16 vCPUs (Intel Xeon).", "melt, quench and vibrations of the glass with PET-MAD, 6 runs (132 atoms): 1,342 to 3,944 s each on 4 vCPUs (AMD EPYC, Intel Xeon).", "r²SCAN relaxation of the glass in our DFT code, 6 runs (132 atoms): 163 to 310 s each on 16 vCPUs (AMD EPYC, Intel Xeon).", "levels of the glass in our DFT code, once with HSE06 and twice with dielectric-dependent PBE0, 6 runs (132 atoms): 235 to 368 s each on 16 vCPUs (AMD EPYC).", "melt and quench of the insulator on the channel with PET-MAD, 10 runs (312 atoms): 1,111 to 2,030 s each on 16 vCPUs (AMD EPYC, Intel Xeon).", "r²SCAN relaxation of the stack in our DFT code, 10 runs (408 atoms): 154 to 511 s each on 16 vCPUs (AMD EPYC, Intel Xeon)."]}